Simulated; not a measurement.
{"formula": "ThOTe", "space_group": "P4/nmm", "property": "relaxed structure and ground state", "method": {"name": "PBEsol", "program": "VASP 6.6.1", "in_general": "The crystal is relaxed with density functional theory in VASP, a plane-wave PAW code, using PBEsol, a GGA functional, with spin. DFT starts from a learned potential's guess (PET-MAD or PET-OMat) where that lies near the starting structure, and from the starting structure too where the guess goes far. A few collinear magnetic orders are tried wherever a moment survives, and the relaxation keeps the starting symmetry unless such an order lowers it. All this is at 0 K, for perfectly ordered crystals, without zero-point energy, spin–orbit coupling, a Hubbard U or long-range dispersion forces. VASP gives the energies, forces and stresses, and our own optimiser moves the atoms and the cell, with the stress corrected for the finite cutoff."}, "notes": ["Thorium has no stable isotope, so this crystal is radioactive."], "values": {"volume_Å3_per_atom": 21.05, "density_g_per_cm3": 9.88, "formation_energy_eV_per_atom": -2.673, "band_gap_eV": 0.0, "magnetic_order": "none"}, "structure": {"origin_choice": 2, "cell": {"a": 4.103, "c": 7.501}, "sites": [["Th", "2c", 0.25, 0.25, 0.1696], ["O", "2a", 0.75, 0.25, 0], ["Te", "2c", 0.25, 0.25, 0.6322]], "relaxed_in": "PBEsol", "starting_structure": "a measured one from the Crystallography Open Database", "before_relaxation": {"space_group": "P4/nmm", "origin_choice": 2, "cell": {"a": 4.128, "c": 7.558}, "sites": [["Th", "2c", 0.25, 0.25, 0.1708], ["O", "2a", 0.75, 0.25, 0], ["Te", "2c", 0.25, 0.25, 0.6348]]}}, "measured": ["Measured at an unlisted temperature: a = 4.128 Å and c = 7.558 Å (Beck and Dausch, Zeitschrift für anorganische und allgemeine Chemie 571, 162, 1989; COD 1539644). The relaxed volume is 1.9% smaller. In the measured cell, the relaxed fractional coordinates put every atom within 0.02 Å of its measured place."], "notes_on_the_results": {"notes": ["Relaxed ThOTe: space group P4/nmm, 6 atoms in the primitive cell, 21.05 Å³ per atom, 9.88 g/cm³", "Neighbours: Th has 4 O at 2.41 Å and 5 Te (4 at 3.26 and 1 at 3.47 Å) [1 more Te at 4.03 Å]. O has 4 Th at 2.41 Å. Te has 5 Th (4 at 3.26 and 1 at 3.47 Å). The shortest Th–Th distance is 3.86 Å.", "DFT ends in this structure both from the starting structure and from a learned potential's guess.", "Formation energy: −2.673 eV per atom, from fcc Th (space group Fm-3m), O₂ molecules and trigonal Te (space group P3_121).", "Magnetism: no moments. No lower state came from starting with parallel spins.", "Band gap (PBEsol): none, or under 0.05 eV, as the valence and conduction bands touch or nearly do. They are at most 0.01 eV apart, and the search goes no further. The density of states at the Fermi level, averaged over about 0.1 eV, is under 0.02 per eV per atom."]}, "run_times": {"this_calculation": ["VASP, PBEsol single point, 5 runs (6 atoms): from 19 s (192 k-points, light settings) to 31 s (192 k-points, spin-polarised, light settings) on 16 vCPUs (AMD EPYC), summing to 2.1 min.", "The learned potential PET-OMat, finite-difference Hessian to precondition DFT's relaxation, 3 runs (6 atoms): 7 to 8 s each on 4 vCPUs (Intel Xeon), summing to 22 s.", "VASP, PBEsol relaxation, 3 runs (6 atoms): from 37 s (64 k-points, 3 steps) to 2.2 min (64 k-points, 9 steps) on 16 vCPUs, summing to 4.0 min.", "VASP, PBEsol single point with band energies (6 atoms, 384 k-points, bands at 407 k-points): 2.1 min on 16 vCPUs (AMD EPYC).", "Together these used 2.2 vCPU-hours."]}}